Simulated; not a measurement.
{"formula": "CaCo2Si", "space_group": "R-3m", "property": "Bader charges", "method": {"name": "r²SCAN, with Bader's analysis of the density", "program": "our DFT code", "known_error": "In our tests on over 100 crystals, our DFT code's and VASP's mean charges of an element differed by 0.01 e in the median, and by about 0.3 e at most, in perchlorates, where our DFT code's match a calculation with all the electrons."}, "notes": ["A Bader charge is not an oxidation state: in a salt it's usually smaller, and in an alloy it also counts how the atoms share the space.", "Our own script averages the atoms' charges, and gives any maximum of the density on a bond between two like atoms of a non-metal or metalloid to those atoms.", "Electrons between the atoms, as in an electride, count as an atom's unless the density has a maximum there.", "The remaining notes are on the crystal's structure and ground state.", "r²SCAN puts the magnetic metals Cr, Fe and Co too low in energy beside many of their compounds, so one that has been made can seem unstable, most of all where that element is among its competing phases.", "r²SCAN can give a metal moments that are too large, or that the real one lacks, and can choose the wrong order."], "values": {"mean_charges_e": {"Ca": 1.4, "Co": -0.46, "Si": -0.47}, "mean_basin_volumes_Å3": {"Ca": 15.3, "Co": 17.4, "Si": 21.7}}, "structure": {"cell": {"a": 4.034, "c": 15.282}, "sites": [["Ca", "3a", 0, 0, 0], ["Co", "6c", 0, 0, 0.1797], ["Si", "3b", 0, 0, 0.5]], "relaxed_in": "r²SCAN", "starting_structure": "a calculated one from the Alexandria database"}, "ground_state": {"method": "r²SCAN", "program": "our DFT code", "energy_above_hull_meV_per_atom": 45, "magnetic_order": "ferromagnetic"}, "run_times": {"this_property": ["Our DFT code, r²SCAN single point with Bader charges (4 atoms, 4,000 k-points, spin-polarised): 32 s on 16 vCPUs (AMD EPYC)."]}}